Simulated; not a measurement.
{"formula": "EuPt2H6", "space_group": "P4/mmm", "property": "Mössbauer parameters", "of": {"nucleus": "151Eu"}, "method": {"name": "r²SCAN", "program": "dft", "known_error": "In our tests its isomer shifts missed 26 measured ones by 1.3 mm/s on average, of a range of 14."}, "notes": ["The parameters are for atoms at rest. Velocities are for the γ ray of 21.54 keV. The coupling is eQVzz, for the ground level's tabulated quadrupole moment Q of +903 mb (Stone, IAEA, INDC(NDS)-0833, 2021).", "The isomer shift is against EuF₃, from the density at the nucleus by a straight line that is fitted to the measured shifts of 26 sites. It spreads the shifts of Eu(II) about half as widely again as they are measured. For Eu(III) it has held only in oxides and a fluoride. Beside Cl and Br, r²SCAN left that ion partly divalent, and its shift 4 mm/s too low. We haven't compared this nucleus's calculated couplings with measured ones.", "Spin–orbit coupling is left out, which can move the gradients at and beside Eu and Pt. In our tests it moved some heavy elements' by next to nothing, and Bi's in Bi₂Se₃ by over half.", "The gradients are those of the magnetic state, whose order, uneven filling of the orbitals or slight distortion can give a site a gradient or an asymmetry that the structure's symmetry forbids.", "In a metal, Eu that is really trivalent or of intermediate valence can come out too nearly divalent, with a shift that is several mm/s too low.", "The remaining notes are on the crystal's structure and ground state.", "r²SCAN puts Eu's filled 4f levels too high, which narrows the gap of a compound of divalent Eu or closes it, and its volume can be 5% too small.", "r²SCAN can choose the wrong magnetic order in a metal."], "caution": "Some of these results are doubtful; see the notes after them.", "structure": {"cell": {"a": 3.666, "c": 7.076}, "sites": [["Eu", "1a", 0, 0, 0], ["Pt", "2h", 0.5, 0.5, 0.2579], ["H", "1c", 0.5, 0.5, 0], ["H", "1d", 0.5, 0.5, 0.5], ["H", "4i", 0, 0.5, 0.2646]], "relaxed_in": "r²SCAN", "starting_structure": "a calculated one, made by putting other elements into a structure from the Materials Project or the Crystallography Open Database and relaxing it with the learned potential PET-OMat"}, "values": {"sites": {"Eu": {"isomer_shift_mm_per_s": -9.5, "quadrupole_coupling_mm_per_s": -3.74, "Vzz_1e21_V_per_m2": -2.98, "asymmetry": 0, "Vzz_axis": "along c"}}}, "ground_state": {"method": "r²SCAN", "program": "dft", "energy_above_hull_meV_per_atom": 61, "magnetic_order": "antiferromagnetic"}, "notes_on_the_results": {"notes": ["At Eu, a coarser mesh of k-points changes the quadrupole coupling by 0.57 mm/s.", "No hyperfine field is given, since in our tests at Eu and Gd its contact part was 3 to 8 times the whole measured field.", "The remaining notes are on the crystal's structure and ground state.", "Spin–orbit coupling takes the ground state's density of states at the Fermi level from 0.27 to 0.34 per eV per atom."]}, "run_times": {"this_property": ["r²SCAN single point with electric field gradients, 2 runs (18 atoms, spin-polarised): 12 s (512 k-points) and 29 s (972 k-points) on 16 vCPUs (AMD EPYC)."]}}